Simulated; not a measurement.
{"step": "CH3C(CH3)C(CH3)CH3* → CH3C(CH2)C(CH3)CH3* + H*", "face": "Ru(0001)", "about": "Part of a network of reactions for the thermal atomic layer deposition of Ru on itself. The slab was cut from the crystal at rev-vdW-DF2's lattice (a = 2.711, c = 4.276 Å), and is 6.4 Å thick, with its lowest 50% of atoms held. In rev-vdW-DF2's tests of this slab with Cl, CO and an adatom, a finer k-mesh than the energies' moved an energy of adsorption by up to 0.01 eV (0.5%), a wider cell (where the site was the same) by 0.01 eV (0.6%), and more held layers by 0.07 eV (3.3%), where the percentages are of those energies' mean size.", "method": "Plane-wave PAW DFT in our DFT code. rev-vdW-DF2 made the structures and vibrations, from starts that learned potentials proposed, and r²SCAN+rVV10, optB88-vdW and RPBE are single points on those structures. optB88-vdW is close kin to rev-vdW-DF2, so their agreement shows little, and RPBE has no dispersion, so it binds large fragments too weakly. A star marks what is adsorbed. Each fragment is alone in its cell on a clean face, where a film that grows is crowded and rough. Energies are electronic, with no zero-point energy unless they say so. The slab is Ru64, with its lowest 32 atoms held, in a cell of 1.02 nm² by 22.5 Å, with a dipole correction. Its k-mesh is 2×2 shifted for structures and 3×3 shifted for energies, which are extrapolated from a Gaussian smearing of 0.2 eV. Each energy had a search for lower electronic states. rev-vdW-DF2's also tested for a magnet, and the other methods have spin only where it found one. Wavenumbers are with the slab held still, so by the reduced mass the stretch of a bond to one of its atoms is too low, by up to about half where that atom is much the lighter. Reactants and products are each at their lowest found, and apart, from runs that aren't among those timed here. Free molecules and solids were relaxed in rev-vdW-DF2 too, in cells and meshes of their own, and each method has one cutoff for them and the slab. Atoms count as bonded within 1.22 times the sum of their covalent radii plus 0.1 Å, and hollows of different stacking aren't told apart.", "search": "The learned potential PET-MAD began 18 scans and 40 guesses with the bonds half made, and refined the lowest, which it also tried at 24 other places. Another learned potential climbed from 32 copies of the lowest tops. DFT tried 3 of the lowest paths, and a lower one may exist. Moves between sites and conformers are taken to be faster than the step. One calculator jumped between all these structures, which is the likely cause of any warning on its trajectory's energy.", "known_errors": ["Against 15 barriers of small molecules on Ru, Rh, Ir and NiAl, derived from measurements (three are those of functionals that match molecular beams, one of them RPBE), the mean absolute error was 0.41 eV (46% of the mean size) in rev-vdW-DF2, 0.50 (55%) in r²SCAN+rVV10, 0.35 (39%) in optB88-vdW and 0.16 (18%) in RPBE. On average rev-vdW-DF2 put the 7 from the gas 0.56 eV (77%) too low, the 5 splittings on the surface 0.29 eV (31%) too low and the 3 recombinations 0.28 eV (22%) too high. In rev-vdW-DF2, 29 differences between them of over 0.2 eV (0.87 on average) were 58% off, and 86% had the right sign. So rev-vdW-DF2 missed our pass mark (0.2 eV and 25%, with differences under 50% off and 85% right in sign). RPBE met it. Trends between faces are barely tested. No measured case had a halogen, a precursor or a large ligand, or was on Mo or a silicide.", "A random 162 steps were searched again on PET-MAD alone, about three times as hard and from another seed. In rev-vdW-DF2 its top was over 0.1 eV lower (about 14% of a typical barrier) in 24, and that much higher in 11. Only 10 of the lower ones were converged saddles that lead to the products, and those were at most 0.5 eV lower.", "As a test of the program alone, VASP made r²SCAN+rVV10 single points on the same structures for 1099 steps of smaller fragments without spin. Its barriers differed from our DFT code's by a mean 0.004 eV (0.6% of their mean size), and by at most 0.03."], "outcome": "The top is a saddle that was converged on DFT's forces, with a negative curvature along its mode. DFT relaxations from its two sides gave the structures before and after it. Those could stop at 0.05 eV/Å, so either may be a shelf and no true minimum.", "top_above_the_reactants_eV": {"rev-vdW-DF2": 0.21, "r²SCAN+rVV10": 0.22, "optB88-vdW": 0.32, "RPBE": 0.34, "range": "0.13 eV, 48% of their mean size (0.11 eV without RPBE)"}, "top_above_the_free_molecule_eV": {"rev-vdW-DF2": -0.98, "r²SCAN+rVV10": -1.36, "optB88-vdW": -0.83, "RPBE": 1.02, "range": "2.38 eV, 227% of their mean size (0.53 eV without RPBE)", "signs": "differ, but only by RPBE's"}, "reaction_energy_eV": {"rev-vdW-DF2": -0.64, "r²SCAN+rVV10": -0.69, "optB88-vdW": -0.53, "RPBE": -0.47, "range": "0.22 eV, 38% of their mean size (0.16 eV without RPBE)", "signs": "agree"}, "rates": {"about": "By transition-state theory, at kT/h over the highest in free energy of the top and the two sides, with no tunnelling, diffusion or count of equivalent paths. Where two fragments meet, a constant is per site, and is to be multiplied by both coverages. The adsorbate's atoms vibrate harmonically on a rigid slab, with imaginary modes and those under 50 cm⁻¹ raised to that, which understates the entropy of what is loosely bound.", "°C": [200, 300, 400], "forward": {"rev-vdW-DF2_zero_point_change_to_the_top_eV": -0.11, "rev-vdW-DF2_prefactor_over_the_top_at_300_°C_per_s": "1.4e+12", "log10_rate_constant_per_s": {"rev-vdW-DF2": [11.0, 11.3, 11.4], "r²SCAN+rVV10": [11.0, 11.2, 11.3], "optB88-vdW": [9.9, 10.3, 10.6], "RPBE": [9.7, 10.1, 10.5], "range": [1.3, 1.2, 0.9], "range_without_RPBE": [1.1, 1.0, 0.8]}}, "backward": {"rev-vdW-DF2_zero_point_change_to_the_top_eV": 0.0, "rev-vdW-DF2_prefactor_over_the_top_at_300_°C_per_s": "8.2e+12", "log10_rate_constant_per_s": {"rev-vdW-DF2": [3.9, 5.5, 6.6], "r²SCAN+rVV10": [3.2, 4.9, 6.1], "optB88-vdW": [3.8, 5.4, 6.5], "RPBE": [4.2, 5.8, 6.9], "range": [1.0, 0.9, 0.8], "range_without_RPBE": [0.7, 0.6, 0.5]}}, "from_the_gas": {"about": "Of an ideal gas that is trapped at every collision, and then either leaves or takes this step, on 15 sites a nm².", "collisions_per_site_and_s_at_10_Pa": [8800.0, 8000.0, 7400.0], "log10_chance_per_collision": {"rev-vdW-DF2": [0.0, 0.0, 0.0], "r²SCAN+rVV10": [0.0, 0.0, 0.0], "optB88-vdW": [0.0, 0.0, -0.1], "RPBE": [-15.9, -14.3, -13.0], "range": [15.9, 14.3, 13.0], "range_without_RPBE": [0.0, 0.0, 0.1]}}}, "in_rev-vdW-DF2": {"apart": {"CH3C(CH3)C(CH3)CH3*": "C to 1 Ru (×2)", "CH3C(CH2)C(CH3)CH3*": "C to 1 Ru (×2); H to 1 Ru", "H*": "H to 3 Ru"}, "along_the_path": {"before": {"eV_against_the_top_on_the_structures_mesh": -0.03, "parting_C6–H9_Å": 1.16, "bonded": "C to 1 Ru (×4); H to 1 Ru (×2)"}, "top": {"eV_against_the_top_on_the_structures_mesh": 0.0, "parting_C6–H9_Å": 1.36, "bonded": "H to 1 Ru (×2); C to 1 Ru (×3)"}, "after": {"eV_against_the_top_on_the_structures_mesh": -0.58, "parting_C6–H9_Å": 2.33, "bonded": "C to 1 Ru (×3); H to 1 Ru; H to 3 Ru"}}, "at_the_top": {"bonds_to_the_slab_Å": {"H4–Ru(s)": [1.95], "C5–Ru(s)": [2.4], "C6–Ru(s)": [2.31], "H9–Ru(s)": [1.74], "C10–Ru(s)": [2.19]}, "own_bonds_Å": {"C1–H4": 1.15, "C1–C5": 1.51, "C5–C6": 1.47, "C6–H9": 1.36, "C5–C10": 1.48, "C10–C11": 1.52, "C10–C15": 1.52}, "bader_charge_e": -0.22, "bader_charges_e": {"C1": -0.04, "C5": -0.09, "C6": -0.11, "C10": -0.09, "C11": 0.01, "C15": 0.02}, "work_function_eV": {"clean": 5.3, "with_it": 4.07}, "d_band_centre_of_the_bonded_atoms_when_clean_eV": -1.46, "largest_move_of_a_slab_atom_Å": 0.16, "wavenumbers_cm-1": "490i 65 89 102 199 204 217 246 291 300 343 356 375 411 427 449 491 666 693 852 901 908 936 961 990 1032 1057 1109 1125 1151 1232 1287 1313 1334 1351 1370 1378 1411 1414 1424 1434 1520 1665 2399 2739 2848 2856 2909 2924 2935 2966 2992 3020 3061", "structure_Å": "C1 0.00 0.00 2.53; H2 0.09 0.51 3.50; H3 -0.85 -0.69 2.57; H4 -0.30 0.91 1.89; C5 1.30 -0.69 2.18; C6 1.30 -2.13 2.46; H7 0.39 -2.49 2.95; H8 2.21 -2.52 2.94; H9 1.32 -3.08 1.49; C10 2.54 0.12 2.22; C11 3.78 -0.61 2.72; H12 3.69 -0.85 3.80; H13 3.97 -1.59 2.21; H14 4.68 0.00 2.59; C15 2.44 1.47 2.92; H16 1.61 2.10 2.55; H17 2.29 1.34 4.01; H18 3.37 2.04 2.78; Ru(s) -0.21 0.41 0.00; Ru(s) 1.18 -1.97 0.16; Ru(s) 2.57 0.38 0.05"}}, "notes": ["In RPBE the reactant lies above the free molecule at this structure, so that method's rates here mean little.", "No barrier was sought between the gas and its adsorbed state."], "run_times": ["a search for a fragment's poses with the learned potential PET-MAD (82 atoms): 161 s on 16 vCPUs (AMD EPYC).", "a search for a step's saddles with the learned potential PET-MAD (82 atoms): 615 s on 16 vCPUs (AMD EPYC).", "rev-vdW-DF2 search for a saddle and its ends in our DFT code, with the learned potential PET-MAD choosing the steps, 2 runs (82 atoms): 288 to 399 s each on 16 vCPUs (AMD EPYC).", "rev-vdW-DF2 relaxation of a slab in our DFT code (64 atoms): 29 s on 16 vCPUs (AMD EPYC).", "rev-vdW-DF2 single point on a slab in our DFT code, with a search for lower electronic states, 3 runs (64 to 82 atoms): 16 to 310 s each on 16 vCPUs (AMD EPYC).", "r²SCAN+rVV10 single point on a slab in our DFT code, with a search for lower electronic states, 2 runs (64 to 82 atoms): 125 to 130 s each on 16 vCPUs (AMD EPYC).", "optB88-vdW single point on a slab in our DFT code, with a search for lower electronic states, 2 runs (64 to 82 atoms): 32 to 45 s each on 16 vCPUs (AMD EPYC).", "RPBE single point on a slab in our DFT code, with a search for lower electronic states, 2 runs (64 to 82 atoms): 24 to 36 s each on 16 vCPUs (AMD EPYC).", "searches for saddles and their ends with a learned potential, and not DFT (82 atoms): 20 s on one shared H100.", "rev-vdW-DF2 force constants of an adsorbate by finite differences in our DFT code, 3 runs (82 atoms): 432 to 563 s each on 16 vCPUs (AMD EPYC)."]}